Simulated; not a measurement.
{"series": "A molecule breaks one of a surface atom's bonds (the etchant: HF; the surface: α-cristobalite SiO₂(101) with 4.9 single silanols per nm²; the site: 1; the bond: to *O (a back bond); the atom's end groups: F₃; the atom's bonds to the solid: 1; the earlier steps: 2 × HF; the reacting element: Ti)", "what_changes": "the proton's relay", "about": "These values are gathered from the members' own records, and the series may have further members that aren't given here. A pair of members is compared in the methods that have both. The methods disagree on it if two put it in opposite orders, each by more than any stated margin, and it's otherwise too close to tell if one is within that margin. Signs are counted likewise. A percentage is null where the mean size is within the margin. Agreement between methods doesn't show that they're right.", "quantities": [{"quantity": "the barrier from the lowest earlier minimum on the surface to the saddle, in eV", "methods_and_checks": ["Plane-wave PAW DFT on slabs in VASP 6.6.1, with no zero-point terms. A learned potential proposed the structures, r²SCAN+rVV10 converged them, and any other method is a single point on those. Where 17 saddles from the same search were set against experiments, mostly for small molecules on silicon and metals, r²SCAN+rVV10's energy from the gas was off by 0.38 eV on average (70% of their mean size), and too low in 16. Against seven measured activation energies of eliminations from silanes, halodisilanes and germanes in the gas, r²SCAN+rVV10 with zero-point terms was off by 0.18 eV on average (8%), and missed our mark on the changes between like reactions (0.28 eV off, or about 100% of their mean size). On those molecules ωB97M-V (7%) and CCSD(T) (5%) met our marks. The highest step of one atom's removal didn't predict the measured activation energies of eight whole etches of Si and SiO₂, and missed our mark. Three of those, all by halogens or their atoms, had a stage for which no path to a stable product was found, and the other five were off by 0.8 eV on average (about 80%). These checks, and any counts of repeated searches, are from calculations in our DFT code, another code. The quickest 26 of 28 steps that were searched afresh in both codes had the same sort of outcome, though in one a search found only a part of the path. Their r²SCAN+rVV10 barriers and other energies differed by a mean 0.018 eV (under 2%), and by at most 0.05 eV but for two reaction energies (0.13 and 0.28 eV), whose searches probably found different products. The other 2 weren't compared. RPBE has no dispersion term, so can put a state that dispersion binds, as it does a large adsorbed molecule, far too high. The methods' agreement is therefore also counted without it. A value “on a cluster” is a hybrid's on the slab, corrected to the named method on a cluster that is cut from it, and so isn't independent of that hybrid's."], "members": [{"member": "H₂O", "note": "Its own record lists a doubt. Its path starts after some of the surface's atoms have changed their bonds, whose barrier wasn't calculated.", "r²SCAN+rVV10": 0.66, "HSE06-D3(BJ)": 0.78, "rev-vdW-DF2": 0.73, "RPBE": 1.24, "ωB97M-V on a cluster": 0.74}, {"member": "none", "note": "Its own record lists a doubt. It counts from an adsorbed form off the path, and 0.81 eV of it in r²SCAN+rVV10 is only the rise from there to the path's start.", "r²SCAN+rVV10": 1.04, "HSE06-D3(BJ)": 1.16, "rev-vdW-DF2": 1.05, "RPBE": 1.13}], "agreement": {"margin": 0.03, "all methods but RPBE and ωB97M-V on a cluster": {"on_each_member's_sign": {"agree": 2, "disagree": 0}, "on_each_pair's_order": {"agree": 1, "disagree": 0}}, "all methods": {"on_each_member's_sign": {"agree": 2, "disagree": 0}, "on_each_pair's_order": {"agree": 0, "disagree": 1}}, "HSE06-D3(BJ) against r²SCAN+rVV10": {"on_each_member's_sign": {"agree": 2, "disagree": 0}, "on_each_pair's_order": {"agree": 1, "disagree": 0}, "mean_difference": 0.12, "mean_absolute_difference_as_percent_of_the_mean_size": 14.1, "mean_absolute_difference_in_changes_between_members_as_percent_of_their_mean_size": 0.0}, "rev-vdW-DF2 against r²SCAN+rVV10": {"on_each_member's_sign": {"agree": 2, "disagree": 0}, "on_each_pair's_order": {"agree": 1, "disagree": 0}, "mean_difference": 0.04, "mean_absolute_difference_as_percent_of_the_mean_size": 4.7, "mean_absolute_difference_in_changes_between_members_as_percent_of_their_mean_size": 15.8}, "RPBE against r²SCAN+rVV10": {"on_each_member's_sign": {"agree": 2, "disagree": 0}, "on_each_pair's_order": {"agree": 0, "disagree": 1}, "mean_difference": 0.335, "mean_absolute_difference_as_percent_of_the_mean_size": 39.4, "mean_absolute_difference_in_changes_between_members_as_percent_of_their_mean_size": 128.9}}}, {"quantity": "the largest rise on the whole way from the reactants to the products, any desorption included, in eV", "methods_and_checks": ["Plane-wave PAW DFT on slabs in VASP 6.6.1, with no zero-point terms. A learned potential proposed the structures, r²SCAN+rVV10 converged them, and any other method is a single point on those. Where 17 saddles from the same search were set against experiments, mostly for small molecules on silicon and metals, r²SCAN+rVV10's energy from the gas was off by 0.38 eV on average (70% of their mean size), and too low in 16. Against seven measured activation energies of eliminations from silanes, halodisilanes and germanes in the gas, r²SCAN+rVV10 with zero-point terms was off by 0.18 eV on average (8%), and missed our mark on the changes between like reactions (0.28 eV off, or about 100% of their mean size). On those molecules ωB97M-V (7%) and CCSD(T) (5%) met our marks. The highest step of one atom's removal didn't predict the measured activation energies of eight whole etches of Si and SiO₂, and missed our mark. Three of those, all by halogens or their atoms, had a stage for which no path to a stable product was found, and the other five were off by 0.8 eV on average (about 80%). These checks, and any counts of repeated searches, are from calculations in our DFT code, another code. The quickest 26 of 28 steps that were searched afresh in both codes had the same sort of outcome, though in one a search found only a part of the path. Their r²SCAN+rVV10 barriers and other energies differed by a mean 0.018 eV (under 2%), and by at most 0.05 eV but for two reaction energies (0.13 and 0.28 eV), whose searches probably found different products. The other 2 weren't compared. RPBE has no dispersion term, so can put a state that dispersion binds, as it does a large adsorbed molecule, far too high. The methods' agreement is therefore also counted without it. A value “on a cluster” is a hybrid's on the slab, corrected to the named method on a cluster that is cut from it, and so isn't independent of that hybrid's."], "members": [{"member": "H₂O", "note": "Its own record lists a doubt. Its path starts after some of the surface's atoms have changed their bonds, whose barrier wasn't calculated. It includes the relay's own desorption.", "r²SCAN+rVV10": 1.87, "HSE06-D3(BJ)": 1.79, "rev-vdW-DF2": 1.6, "RPBE": 1.24, "ωB97M-V on a cluster": 1.81}, {"member": "none", "note": "Its own record lists a doubt. It counts from an adsorbed form off the path, and 0.81 eV of it in r²SCAN+rVV10 is only the rise from there to the path's start. In r²SCAN+rVV10 its surface after the step lies 0.24 eV above the lowest product found, so a better way to the gas may need up to that much less.", "r²SCAN+rVV10": 1.2, "HSE06-D3(BJ)": 1.16, "rev-vdW-DF2": 1.05, "RPBE": 1.13}], "agreement": {"margin": 0.03, "all methods but RPBE and ωB97M-V on a cluster": {"on_each_member's_sign": {"agree": 2, "disagree": 0}, "on_each_pair's_order": {"agree": 1, "disagree": 0}}, "all methods": {"on_each_member's_sign": {"agree": 2, "disagree": 0}, "on_each_pair's_order": {"agree": 1, "disagree": 0}}, "HSE06-D3(BJ) against r²SCAN+rVV10": {"on_each_member's_sign": {"agree": 2, "disagree": 0}, "on_each_pair's_order": {"agree": 1, "disagree": 0}, "mean_difference": -0.06, "mean_absolute_difference_as_percent_of_the_mean_size": 3.9, "mean_absolute_difference_in_changes_between_members_as_percent_of_their_mean_size": 6.0}, "rev-vdW-DF2 against r²SCAN+rVV10": {"on_each_member's_sign": {"agree": 2, "disagree": 0}, "on_each_pair's_order": {"agree": 1, "disagree": 0}, "mean_difference": -0.21, "mean_absolute_difference_as_percent_of_the_mean_size": 13.7, "mean_absolute_difference_in_changes_between_members_as_percent_of_their_mean_size": 17.9}, "RPBE against r²SCAN+rVV10": {"on_each_member's_sign": {"agree": 2, "disagree": 0}, "on_each_pair's_order": {"agree": 1, "disagree": 0}, "mean_difference": -0.35, "mean_absolute_difference_as_percent_of_the_mean_size": 22.8, "mean_absolute_difference_in_changes_between_members_as_percent_of_their_mean_size": 83.6}}}, {"quantity": "the saddle's energy from the gas, in eV", "methods_and_checks": ["Plane-wave PAW DFT on slabs in VASP 6.6.1, with no zero-point terms. A learned potential proposed the structures, r²SCAN+rVV10 converged them, and any other method is a single point on those. Where 17 saddles from the same search were set against experiments, mostly for small molecules on silicon and metals, r²SCAN+rVV10's energy from the gas was off by 0.38 eV on average (70% of their mean size), and too low in 16. Against seven measured activation energies of eliminations from silanes, halodisilanes and germanes in the gas, r²SCAN+rVV10 with zero-point terms was off by 0.18 eV on average (8%), and missed our mark on the changes between like reactions (0.28 eV off, or about 100% of their mean size). On those molecules ωB97M-V (7%) and CCSD(T) (5%) met our marks. The highest step of one atom's removal didn't predict the measured activation energies of eight whole etches of Si and SiO₂, and missed our mark. Three of those, all by halogens or their atoms, had a stage for which no path to a stable product was found, and the other five were off by 0.8 eV on average (about 80%). These checks, and any counts of repeated searches, are from calculations in our DFT code, another code. The quickest 26 of 28 steps that were searched afresh in both codes had the same sort of outcome, though in one a search found only a part of the path. Their r²SCAN+rVV10 barriers and other energies differed by a mean 0.018 eV (under 2%), and by at most 0.05 eV but for two reaction energies (0.13 and 0.28 eV), whose searches probably found different products. The other 2 weren't compared. RPBE has no dispersion term, so can put a state that dispersion binds, as it does a large adsorbed molecule, far too high. The methods' agreement is therefore also counted without it. A value “on a cluster” is a hybrid's on the slab, corrected to the named method on a cluster that is cut from it, and so isn't independent of that hybrid's."], "members": [{"member": "H₂O", "note": "Its own record lists a doubt. Its path starts after some of the surface's atoms have changed their bonds, whose barrier wasn't calculated.", "r²SCAN+rVV10": -0.85, "HSE06-D3(BJ)": -0.62, "rev-vdW-DF2": -0.67, "RPBE": 0.42, "ωB97M-V on a cluster": -0.58}, {"member": "none", "note": "Its own record lists a doubt.", "r²SCAN+rVV10": 0.3, "HSE06-D3(BJ)": 0.51, "rev-vdW-DF2": 0.38, "RPBE": 0.82, "ωB97M-V on a cluster": 0.52}], "agreement": {"margin": 0.03, "all methods but RPBE and ωB97M-V on a cluster": {"on_each_member's_sign": {"agree": 2, "disagree": 0}, "on_each_pair's_order": {"agree": 1, "disagree": 0}}, "all methods": {"on_each_member's_sign": {"agree": 1, "disagree": 1}, "on_each_pair's_order": {"agree": 1, "disagree": 0}}, "HSE06-D3(BJ) against r²SCAN+rVV10": {"on_each_member's_sign": {"agree": 2, "disagree": 0}, "on_each_pair's_order": {"agree": 1, "disagree": 0}, "mean_difference": 0.22, "mean_absolute_difference_as_percent_of_the_mean_size": 38.3, "mean_absolute_difference_in_changes_between_members_as_percent_of_their_mean_size": 1.7}, "rev-vdW-DF2 against r²SCAN+rVV10": {"on_each_member's_sign": {"agree": 2, "disagree": 0}, "on_each_pair's_order": {"agree": 1, "disagree": 0}, "mean_difference": 0.13, "mean_absolute_difference_as_percent_of_the_mean_size": 22.6, "mean_absolute_difference_in_changes_between_members_as_percent_of_their_mean_size": 8.7}, "RPBE against r²SCAN+rVV10": {"on_each_member's_sign": {"agree": 1, "disagree": 1}, "on_each_pair's_order": {"agree": 1, "disagree": 0}, "mean_difference": 0.895, "mean_absolute_difference_as_percent_of_the_mean_size": 155.7, "mean_absolute_difference_in_changes_between_members_as_percent_of_their_mean_size": 65.2}, "ωB97M-V on a cluster against r²SCAN+rVV10": {"on_each_member's_sign": {"agree": 2, "disagree": 0}, "on_each_pair's_order": {"agree": 1, "disagree": 0}, "mean_difference": 0.245, "mean_absolute_difference_as_percent_of_the_mean_size": 42.6, "mean_absolute_difference_in_changes_between_members_as_percent_of_their_mean_size": 4.3}}}, {"quantity": "the adsorption energy, in eV", "methods_and_checks": ["Plane-wave PAW DFT on slabs in VASP 6.6.1, with no zero-point terms. A learned potential proposed the structures, r²SCAN+rVV10 converged them, and any other method is a single point on those. Where 17 saddles from the same search were set against experiments, mostly for small molecules on silicon and metals, r²SCAN+rVV10's energy from the gas was off by 0.38 eV on average (70% of their mean size), and too low in 16. Against seven measured activation energies of eliminations from silanes, halodisilanes and germanes in the gas, r²SCAN+rVV10 with zero-point terms was off by 0.18 eV on average (8%), and missed our mark on the changes between like reactions (0.28 eV off, or about 100% of their mean size). On those molecules ωB97M-V (7%) and CCSD(T) (5%) met our marks. The highest step of one atom's removal didn't predict the measured activation energies of eight whole etches of Si and SiO₂, and missed our mark. Three of those, all by halogens or their atoms, had a stage for which no path to a stable product was found, and the other five were off by 0.8 eV on average (about 80%). These checks, and any counts of repeated searches, are from calculations in our DFT code, another code. The quickest 26 of 28 steps that were searched afresh in both codes had the same sort of outcome, though in one a search found only a part of the path. Their r²SCAN+rVV10 barriers and other energies differed by a mean 0.018 eV (under 2%), and by at most 0.05 eV but for two reaction energies (0.13 and 0.28 eV), whose searches probably found different products. The other 2 weren't compared. RPBE has no dispersion term, so can put a state that dispersion binds, as it does a large adsorbed molecule, far too high. The methods' agreement is therefore also counted without it. A value “on a cluster” is a hybrid's on the slab, corrected to the named method on a cluster that is cut from it, and so isn't independent of that hybrid's."], "members": [{"member": "H₂O", "note": "Its own record lists a doubt. Its path starts after some of the surface's atoms have changed their bonds, whose barrier wasn't calculated.", "r²SCAN+rVV10": -1.51, "HSE06-D3(BJ)": -1.4, "rev-vdW-DF2": -1.4, "RPBE": -0.82, "ωB97M-V on a cluster": -1.32}, {"member": "none", "note": "Its own record lists a doubt.", "r²SCAN+rVV10": -0.74, "HSE06-D3(BJ)": -0.65, "rev-vdW-DF2": -0.67, "RPBE": -0.32}], "agreement": {"margin": 0.03, "all methods but RPBE and ωB97M-V on a cluster": {"on_each_member's_sign": {"agree": 2, "disagree": 0}, "on_each_pair's_order": {"agree": 1, "disagree": 0}}, "all methods": {"on_each_member's_sign": {"agree": 2, "disagree": 0}, "on_each_pair's_order": {"agree": 1, "disagree": 0}}, "HSE06-D3(BJ) against r²SCAN+rVV10": {"on_each_member's_sign": {"agree": 2, "disagree": 0}, "on_each_pair's_order": {"agree": 1, "disagree": 0}, "mean_difference": 0.1, "mean_absolute_difference_as_percent_of_the_mean_size": 8.9, "mean_absolute_difference_in_changes_between_members_as_percent_of_their_mean_size": 2.6}, "rev-vdW-DF2 against r²SCAN+rVV10": {"on_each_member's_sign": {"agree": 2, "disagree": 0}, "on_each_pair's_order": {"agree": 1, "disagree": 0}, "mean_difference": 0.09, "mean_absolute_difference_as_percent_of_the_mean_size": 8.0, "mean_absolute_difference_in_changes_between_members_as_percent_of_their_mean_size": 5.2}, "RPBE against r²SCAN+rVV10": {"on_each_member's_sign": {"agree": 2, "disagree": 0}, "on_each_pair's_order": {"agree": 1, "disagree": 0}, "mean_difference": 0.555, "mean_absolute_difference_as_percent_of_the_mean_size": 49.3, "mean_absolute_difference_in_changes_between_members_as_percent_of_their_mean_size": 35.1}}}, {"quantity": "the reaction energy, in eV", "methods_and_checks": ["Plane-wave PAW DFT on slabs in VASP 6.6.1, with no zero-point terms. A learned potential proposed the structures, r²SCAN+rVV10 converged them, and any other method is a single point on those. Where 17 saddles from the same search were set against experiments, mostly for small molecules on silicon and metals, r²SCAN+rVV10's energy from the gas was off by 0.38 eV on average (70% of their mean size), and too low in 16. Against seven measured activation energies of eliminations from silanes, halodisilanes and germanes in the gas, r²SCAN+rVV10 with zero-point terms was off by 0.18 eV on average (8%), and missed our mark on the changes between like reactions (0.28 eV off, or about 100% of their mean size). On those molecules ωB97M-V (7%) and CCSD(T) (5%) met our marks. The highest step of one atom's removal didn't predict the measured activation energies of eight whole etches of Si and SiO₂, and missed our mark. Three of those, all by halogens or their atoms, had a stage for which no path to a stable product was found, and the other five were off by 0.8 eV on average (about 80%). These checks, and any counts of repeated searches, are from calculations in our DFT code, another code. The quickest 26 of 28 steps that were searched afresh in both codes had the same sort of outcome, though in one a search found only a part of the path. Their r²SCAN+rVV10 barriers and other energies differed by a mean 0.018 eV (under 2%), and by at most 0.05 eV but for two reaction energies (0.13 and 0.28 eV), whose searches probably found different products. The other 2 weren't compared. RPBE has no dispersion term, so can put a state that dispersion binds, as it does a large adsorbed molecule, far too high. The methods' agreement is therefore also counted without it. A value “on a cluster” is a hybrid's on the slab, corrected to the named method on a cluster that is cut from it, and so isn't independent of that hybrid's. A relay comes back unchanged, so it can't change this energy. Any differences here only show which forms of the surface and the product each case's search found."], "members": [{"member": "H₂O", "note": "Its own record lists a doubt. Its path starts after some of the surface's atoms have changed their bonds, whose barrier wasn't calculated. It's to the lowest product found. The path's own is +0.36 eV in r²SCAN+rVV10. ", "r²SCAN+rVV10": 0.22, "HSE06-D3(BJ)": 0.22, "rev-vdW-DF2": 0.04, "RPBE": -0.6}, {"member": "none", "note": "Its own record lists a doubt. It's to the lowest product found. The path's own is +0.46 eV in r²SCAN+rVV10. ", "r²SCAN+rVV10": 0.22, "HSE06-D3(BJ)": 0.22, "rev-vdW-DF2": 0.04, "RPBE": -0.6}], "agreement": {"margin": 0.03, "all methods but RPBE": {"on_each_member's_sign": {"agree": 2, "disagree": 0}, "on_each_pair's_order": {"agree": 0, "disagree": 0, "too_close_to_tell": 1}}, "all methods": {"on_each_member's_sign": {"agree": 0, "disagree": 2}, "on_each_pair's_order": {"agree": 0, "disagree": 0, "too_close_to_tell": 1}}, "HSE06-D3(BJ) against r²SCAN+rVV10": {"on_each_member's_sign": {"agree": 2, "disagree": 0}, "on_each_pair's_order": {"agree": 0, "disagree": 0, "too_close_to_tell": 1}, "mean_difference": 0.0, "mean_absolute_difference_as_percent_of_the_mean_size": 0.0, "mean_absolute_difference_in_changes_between_members_as_percent_of_their_mean_size": null}, "rev-vdW-DF2 against r²SCAN+rVV10": {"on_each_member's_sign": {"agree": 2, "disagree": 0}, "on_each_pair's_order": {"agree": 0, "disagree": 0, "too_close_to_tell": 1}, "mean_difference": -0.18, "mean_absolute_difference_as_percent_of_the_mean_size": 81.8, "mean_absolute_difference_in_changes_between_members_as_percent_of_their_mean_size": null}, "RPBE against r²SCAN+rVV10": {"on_each_member's_sign": {"agree": 0, "disagree": 2}, "on_each_pair's_order": {"agree": 0, "disagree": 0, "too_close_to_tell": 1}, "mean_difference": -0.82, "mean_absolute_difference_as_percent_of_the_mean_size": 372.7, "mean_absolute_difference_in_changes_between_members_as_percent_of_their_mean_size": null}}}]}